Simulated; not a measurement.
{"series": "recombinative desorption, as the cover of the other sites changes (reaction: H* + H* → H₂(g); crystal: Si; face: (001)-2×1; strain: strained by −1.5% in its plane; at the two atoms of one dimer (Si–H and Si–H))", "what_changes": "the cover of the other sites", "about": "These values are gathered from the members' own records, and the series may have further members that aren't given here. A pair of members is compared in the methods that have both. The methods disagree on it if two put it in opposite orders, each by more than any stated margin, and it's otherwise too close to tell if one is within that margin. Signs are counted likewise. A percentage is null where the mean size is within the margin. Agreement between methods doesn't show that they're right.", "quantities": [{"quantity": "the barrier from the lowest earlier minimum on the surface to the saddle, in eV", "methods_and_checks": [{"for": ["H"], "about": "Plane-wave PAW DFT on slabs in the DFT code, with no zero-point terms. A learned potential proposed the structures, r²SCAN+rVV10 converged them, and any other method is a single point on those. This sort of step missed our check against measurements. Against 6 measured barriers to the desorption of H₂ from Si, Ge and diamond, and of HCl and HBr from Ge, with zero-point terms added and the lowest of our mechanisms for each, r²SCAN+rVV10 was off by 0.33 eV on average (15% of their mean size), and too high in 4. On the same structures the error was 0.34 eV (15%) in HSE06-D3(BJ), 0.43 eV (19%) in rev-vdW-DF2, 0.49 eV (21%) in RPBE. Of 8 differences over 0.3 eV between those cases, r²SCAN+rVV10 had the right sign in 8, and was off by 0.63 eV (39%) on average. Most of the references rest on desorption peaks with an assumed prefactor, and are uncertain by about 15%. The largest misses, on diamond, are each for one mechanism. RPBE has no dispersion term, so can put a state that dispersion binds, as it does a large adsorbed molecule, far too high. The methods' agreement is therefore also counted without it. A value “on a cluster” is a hybrid's on the slab, corrected to the named method on a cluster that is cut from it, and so isn't independent of that hybrid's."}, {"for": ["none"], "about": "Plane-wave PAW DFT on slabs in the DFT code, with no zero-point terms. A learned potential proposed the structures, r²SCAN+rVV10 converged them, and any other method is a single point on those. This sort of step missed our check against measurements. Against 6 measured barriers to the desorption of H₂ from Si, Ge and diamond, and of HCl and HBr from Ge, with zero-point terms added and the lowest of our mechanisms for each, r²SCAN+rVV10 was off by 0.33 eV on average (15% of their mean size), and too high in 4. On the same structures the error was 0.34 eV (15%) in HSE06-D3(BJ), 0.43 eV (19%) in rev-vdW-DF2, 0.49 eV (21%) in RPBE. Of 8 differences over 0.3 eV between those cases, r²SCAN+rVV10 had the right sign in 8, and was off by 0.63 eV (39%) on average. Most of the references rest on desorption peaks with an assumed prefactor, and are uncertain by about 15%. The largest misses, on diamond, are each for one mechanism. RPBE has no dispersion term, so can put a state that dispersion binds, as it does a large adsorbed molecule, far too high. The methods' agreement is therefore also counted without it."}], "members": [{"member": "H", "r²SCAN+rVV10": 2.69, "CCSD(T) on a cluster": 2.94, "HSE06-D3(BJ)": 2.65, "rev-vdW-DF2": 2.52, "RPBE": 2.54, "ωB97M-V": 2.92}, {"member": "none", "r²SCAN+rVV10": 2.46, "HSE06-D3(BJ)": 2.43, "rev-vdW-DF2": 2.31, "RPBE": 2.31}], "agreement": {"margin": 0.03, "all methods but CCSD(T) on a cluster and RPBE": {"on_each_member's_sign": {"agree": 2, "disagree": 0}, "on_each_pair's_order": {"agree": 1, "disagree": 0}}, "all methods": {"on_each_member's_sign": {"agree": 2, "disagree": 0}, "on_each_pair's_order": {"agree": 1, "disagree": 0}}, "HSE06-D3(BJ) against r²SCAN+rVV10": {"on_each_member's_sign": {"agree": 2, "disagree": 0}, "on_each_pair's_order": {"agree": 1, "disagree": 0}, "mean_difference": -0.035, "mean_absolute_difference_as_percent_of_the_mean_size": 1.4, "mean_absolute_difference_in_changes_between_members_as_percent_of_their_mean_size": 4.3}, "rev-vdW-DF2 against r²SCAN+rVV10": {"on_each_member's_sign": {"agree": 2, "disagree": 0}, "on_each_pair's_order": {"agree": 1, "disagree": 0}, "mean_difference": -0.16, "mean_absolute_difference_as_percent_of_the_mean_size": 6.2, "mean_absolute_difference_in_changes_between_members_as_percent_of_their_mean_size": 8.7}, "RPBE against r²SCAN+rVV10": {"on_each_member's_sign": {"agree": 2, "disagree": 0}, "on_each_pair's_order": {"agree": 1, "disagree": 0}, "mean_difference": -0.15, "mean_absolute_difference_as_percent_of_the_mean_size": 5.8, "mean_absolute_difference_in_changes_between_members_as_percent_of_their_mean_size": 0.0}}}, {"quantity": "the largest rise on the whole way from the reactants to the products, any desorption included, in eV", "methods_and_checks": [{"for": ["H"], "about": "Plane-wave PAW DFT on slabs in the DFT code, with no zero-point terms. A learned potential proposed the structures, r²SCAN+rVV10 converged them, and any other method is a single point on those. This sort of step missed our check against measurements. Against 6 measured barriers to the desorption of H₂ from Si, Ge and diamond, and of HCl and HBr from Ge, with zero-point terms added and the lowest of our mechanisms for each, r²SCAN+rVV10 was off by 0.33 eV on average (15% of their mean size), and too high in 4. On the same structures the error was 0.34 eV (15%) in HSE06-D3(BJ), 0.43 eV (19%) in rev-vdW-DF2, 0.49 eV (21%) in RPBE. Of 8 differences over 0.3 eV between those cases, r²SCAN+rVV10 had the right sign in 8, and was off by 0.63 eV (39%) on average. Most of the references rest on desorption peaks with an assumed prefactor, and are uncertain by about 15%. The largest misses, on diamond, are each for one mechanism. RPBE has no dispersion term, so can put a state that dispersion binds, as it does a large adsorbed molecule, far too high. The methods' agreement is therefore also counted without it. A value “on a cluster” is a hybrid's on the slab, corrected to the named method on a cluster that is cut from it, and so isn't independent of that hybrid's."}, {"for": ["none"], "about": "Plane-wave PAW DFT on slabs in the DFT code, with no zero-point terms. A learned potential proposed the structures, r²SCAN+rVV10 converged them, and any other method is a single point on those. This sort of step missed our check against measurements. Against 6 measured barriers to the desorption of H₂ from Si, Ge and diamond, and of HCl and HBr from Ge, with zero-point terms added and the lowest of our mechanisms for each, r²SCAN+rVV10 was off by 0.33 eV on average (15% of their mean size), and too high in 4. On the same structures the error was 0.34 eV (15%) in HSE06-D3(BJ), 0.43 eV (19%) in rev-vdW-DF2, 0.49 eV (21%) in RPBE. Of 8 differences over 0.3 eV between those cases, r²SCAN+rVV10 had the right sign in 8, and was off by 0.63 eV (39%) on average. Most of the references rest on desorption peaks with an assumed prefactor, and are uncertain by about 15%. The largest misses, on diamond, are each for one mechanism. RPBE has no dispersion term, so can put a state that dispersion binds, as it does a large adsorbed molecule, far too high. The methods' agreement is therefore also counted without it."}], "members": [{"member": "H", "r²SCAN+rVV10": 2.69, "CCSD(T) on a cluster": 2.94, "HSE06-D3(BJ)": 2.65, "rev-vdW-DF2": 2.52, "RPBE": 2.54, "ωB97M-V": 2.92}, {"member": "none", "r²SCAN+rVV10": 2.46, "HSE06-D3(BJ)": 2.43, "rev-vdW-DF2": 2.31, "RPBE": 2.31}], "agreement": {"margin": 0.03, "all methods but CCSD(T) on a cluster and RPBE": {"on_each_member's_sign": {"agree": 2, "disagree": 0}, "on_each_pair's_order": {"agree": 1, "disagree": 0}}, "all methods": {"on_each_member's_sign": {"agree": 2, "disagree": 0}, "on_each_pair's_order": {"agree": 1, "disagree": 0}}, "HSE06-D3(BJ) against r²SCAN+rVV10": {"on_each_member's_sign": {"agree": 2, "disagree": 0}, "on_each_pair's_order": {"agree": 1, "disagree": 0}, "mean_difference": -0.035, "mean_absolute_difference_as_percent_of_the_mean_size": 1.4, "mean_absolute_difference_in_changes_between_members_as_percent_of_their_mean_size": 4.3}, "rev-vdW-DF2 against r²SCAN+rVV10": {"on_each_member's_sign": {"agree": 2, "disagree": 0}, "on_each_pair's_order": {"agree": 1, "disagree": 0}, "mean_difference": -0.16, "mean_absolute_difference_as_percent_of_the_mean_size": 6.2, "mean_absolute_difference_in_changes_between_members_as_percent_of_their_mean_size": 8.7}, "RPBE against r²SCAN+rVV10": {"on_each_member's_sign": {"agree": 2, "disagree": 0}, "on_each_pair's_order": {"agree": 1, "disagree": 0}, "mean_difference": -0.15, "mean_absolute_difference_as_percent_of_the_mean_size": 5.8, "mean_absolute_difference_in_changes_between_members_as_percent_of_their_mean_size": 0.0}}}, {"quantity": "the reaction energy, in eV", "methods_and_checks": [{"for": ["H"], "about": "Plane-wave PAW DFT on slabs in the DFT code, with no zero-point terms. A learned potential proposed the structures, r²SCAN+rVV10 converged them, and any other method is a single point on those. This sort of step missed our check against measurements. Against 6 measured barriers to the desorption of H₂ from Si, Ge and diamond, and of HCl and HBr from Ge, with zero-point terms added and the lowest of our mechanisms for each, r²SCAN+rVV10 was off by 0.33 eV on average (15% of their mean size), and too high in 4. On the same structures the error was 0.34 eV (15%) in HSE06-D3(BJ), 0.43 eV (19%) in rev-vdW-DF2, 0.49 eV (21%) in RPBE. Of 8 differences over 0.3 eV between those cases, r²SCAN+rVV10 had the right sign in 8, and was off by 0.63 eV (39%) on average. Most of the references rest on desorption peaks with an assumed prefactor, and are uncertain by about 15%. The largest misses, on diamond, are each for one mechanism. RPBE has no dispersion term, so can put a state that dispersion binds, as it does a large adsorbed molecule, far too high. The methods' agreement is therefore also counted without it. A value “on a cluster” is a hybrid's on the slab, corrected to the named method on a cluster that is cut from it, and so isn't independent of that hybrid's."}, {"for": ["none"], "about": "Plane-wave PAW DFT on slabs in the DFT code, with no zero-point terms. A learned potential proposed the structures, r²SCAN+rVV10 converged them, and any other method is a single point on those. This sort of step missed our check against measurements. Against 6 measured barriers to the desorption of H₂ from Si, Ge and diamond, and of HCl and HBr from Ge, with zero-point terms added and the lowest of our mechanisms for each, r²SCAN+rVV10 was off by 0.33 eV on average (15% of their mean size), and too high in 4. On the same structures the error was 0.34 eV (15%) in HSE06-D3(BJ), 0.43 eV (19%) in rev-vdW-DF2, 0.49 eV (21%) in RPBE. Of 8 differences over 0.3 eV between those cases, r²SCAN+rVV10 had the right sign in 8, and was off by 0.63 eV (39%) on average. Most of the references rest on desorption peaks with an assumed prefactor, and are uncertain by about 15%. The largest misses, on diamond, are each for one mechanism. RPBE has no dispersion term, so can put a state that dispersion binds, as it does a large adsorbed molecule, far too high. The methods' agreement is therefore also counted without it."}], "members": [{"member": "H", "r²SCAN+rVV10": 2.22, "CCSD(T) on a cluster": 2.28, "HSE06-D3(BJ)": 2.2, "rev-vdW-DF2": 1.96, "RPBE": 1.83, "ωB97M-V": 2.37}, {"member": "none", "r²SCAN+rVV10": 2.06, "HSE06-D3(BJ)": 2.01, "rev-vdW-DF2": 1.79, "RPBE": 1.63}], "agreement": {"margin": 0.03, "all methods but CCSD(T) on a cluster and RPBE": {"on_each_member's_sign": {"agree": 2, "disagree": 0}, "on_each_pair's_order": {"agree": 1, "disagree": 0}}, "all methods": {"on_each_member's_sign": {"agree": 2, "disagree": 0}, "on_each_pair's_order": {"agree": 1, "disagree": 0}}, "HSE06-D3(BJ) against r²SCAN+rVV10": {"on_each_member's_sign": {"agree": 2, "disagree": 0}, "on_each_pair's_order": {"agree": 1, "disagree": 0}, "mean_difference": -0.035, "mean_absolute_difference_as_percent_of_the_mean_size": 1.6, "mean_absolute_difference_in_changes_between_members_as_percent_of_their_mean_size": 18.8}, "rev-vdW-DF2 against r²SCAN+rVV10": {"on_each_member's_sign": {"agree": 2, "disagree": 0}, "on_each_pair's_order": {"agree": 1, "disagree": 0}, "mean_difference": -0.265, "mean_absolute_difference_as_percent_of_the_mean_size": 12.4, "mean_absolute_difference_in_changes_between_members_as_percent_of_their_mean_size": 6.2}, "RPBE against r²SCAN+rVV10": {"on_each_member's_sign": {"agree": 2, "disagree": 0}, "on_each_pair's_order": {"agree": 1, "disagree": 0}, "mean_difference": -0.41, "mean_absolute_difference_as_percent_of_the_mean_size": 19.2, "mean_absolute_difference_in_changes_between_members_as_percent_of_their_mean_size": 25.0}}}]}